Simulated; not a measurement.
{"film": "amorphous InGaZnO₄", "defect": "one added H", "method": "Plane-wave PAW DFT in VASP 6.6.1, with the potentials In_d, Ga_d_GW, Zn, O and H, at 450 eV, in a periodic amorphous cell of about 72 metal atoms, made self-consistent at the one k-point (¼, ¼, ¼). Each run begins with a rough one in PBEsol, which in a charged cell gives a BRMIX warning, as it starts from neutral atoms. Every run is a single point at a structure that r²SCAN relaxed in our DFT code, in a cell that a learned potential had quenched. A defect's structure is a minimum from a search about one site. It needn't be the lowest there, nor its charge the stable one. The cell has one defect for about 100 O, and a uniform background cancels any charge. Its O are matched to the perfect film's by the least movement, which also names any vacant site, and a distance from the defect is from the nearest of that site and its H. r²SCAN and LAK are meta-GGAs, and HSE06 is a screened hybrid. A hyperfine coupling, as ESR or ENDOR sees it, is between the cell's one unpaired electron and a nucleus, with the atoms at rest, scalar relativity and no spin–orbit coupling. It has an isotropic (Fermi contact) part and a dipolar one, and its principal values include both. The core's polarisation is included for O, and left out for the metals. The nuclear g-factors are 5.586 for ¹H, −0.758 for ¹⁷O, 1.231 for ¹¹⁵In, 1.344 for ⁶⁹Ga and 0.350 for ⁶⁷Zn, from PySCF's table. An atom's spin is that within its own sphere, so the atoms' spins add up to less than one, and H's small sphere holds only about 37% of a neutral H atom's. The spread is the share of the atoms over which the spin lies, by the participation ratio of their spins' sizes. The pattern's standard deviation is that in field of all the ESR lines together, resolved splittings included, from the couplings of all the cell's In, Ga and H, taken as those isotopes, over all directions, at a g of 2 and in a much greater field. It isn't one line's width, and where one nucleus gives most of it, ESR may see separate lines. In, Ga and Zn count as bonded to O within 2.65, 2.35 and 2.5 Å, and to H within 2.45, 2.2 and 2.25, and H to O within 1.3.", "film's_making": "The film is modelled by 8 cubic, periodic and stoichiometric cells of 168 atoms, with no surface and no hydrogen of their own. A learned potential cooled each from a melt, at 10 K/ps from 1,900 to 700 K, at no pressure. r²SCAN relaxed the cells to zero pressure, though a cube keeps a shear stress of about 1 GPa, and aged them: it put a vacancy (neutral, and +2) or a proton at each O, or a hydride beside each metal atom, relaxed, undid that and relaxed again, and kept any form that was over 0.04 eV lower with no O–O or metal–metal bond. A wider search can still find lower ones. A sputtered or ALD film isn't made so, and its structure may differ.", "known_errors": "Such a form is almost never the stable one, and many sites have none. Of about 2,100, 99% lay over the mean of the two neighbouring charges in HSE06, and a neutral H atom by 1.7 to 3.2 eV. In eight small radicals in r²SCAN, each element's largest principal values were on average within 3% of those of PySCF with all electrons. In another, whose spin lies in a p orbital of O, r²SCAN's isotropic part there was 50% too large, and HSE06's 4%. At a Zn with spin in its d shell, the core's term that is left out can exceed the isotropic coupling. In six defects' cells in r²SCAN, four k-points moved the largest isotropic coupling by at most 3%, though in three the gap closed, so a larger cell, which wasn't tried, might not hold the electron so. LAK's and HSE06's values are at r²SCAN's structure, and would differ at their own. No second code has repeated a film.", "lab_check": "Against the largest principal values at ten nuclei, of interstitial Zn in ZnSe, H in CaF₂, muonium in MgO and the radicals ZnH, GaO and InO, HSE06's median miss was 5%, with eight within 30%, which passes our bars of 15% and three quarters. r²SCAN's was 5%, and LAK's 6%. But the only Ga and In among them, in GaO and InO, were 46 and 68% too small in HSE06, 30 and 44% in r²SCAN, and 10 and 12% in LAK. We found no measured coupling of a vacancy, or in a film.", "series": "Hyperfine couplings: added H atoms in amorphous InGaZnO₄", "cell": {"name": "cell 8, site 160", "atoms_with_no_defect": "In24 Ga24 Zn24 O96", "side_Å": 12.92, "film's_density_g/cm³": 5.84}, "charge": "0", "hydrogen_is": "H on metal", "about_this_form": ["This form is a minimum in r²SCAN, but not in HSE06. Relaxing it in HSE06 in our DFT code led to another structure, with a move of 1.5 Å and a formation energy about 3.3 eV lower, whose highest electron lies in the conduction band. All values here, HSE06's included, are at r²SCAN's structure."], "electrons": "one fewer than O²⁻, OH⁻, H⁻ and H₂ need, as with a neutral H atom or a hole on O", "energy_over_the_mean_of_the_two_neighbouring_charges'_forms_(at_−1,_the_one_that_was_searched_as_H⁻_on_metal)_in_HSE06_in_dft,_which_is_positive_if_this_form_is_never_the_stable_one_eV": 2.88, "spin's_spread": {"r²SCAN": 0.097, "LAK": 0.1, "HSE06": 0.064}, "atom_with_the_most_spin_in_its_sphere": {"r²SCAN": "H 168", "LAK": "H 168", "HSE06": "H 168"}, "nuclei,_which_are_any_H_and_the_atoms_with_the_most_spin_or_contact_density": [{"nucleus": "¹H of atom 168", "neighbours_(and_how_many_O_each_metal_has)": "Zn at 1.70 Å (3 O), Zn at 1.73 Å (3 O); nearest O at 2.63 and 2.65 Å", "spin_in_s,_p_and_d": {"r²SCAN": "0.103 0.000 0.000", "LAK": "0.099 0.000 0.000", "HSE06": "0.158 0.000 0.000"}, "isotropic_coupling_MHz": {"r²SCAN": 398, "LAK": 378, "HSE06": 597}, "principal_values_MHz": {"r²SCAN": [397, 398, 400], "LAK": [376, 378, 379], "HSE06": [595, 597, 598]}}, {"nucleus": "¹⁷O of atom 165", "neighbours_(and_how_many_O_each_metal_has)": "Ga at 1.85 Å (4 O), Zn at 1.89 Å (3 O), Zn at 1.97 Å (4 O)", "from_the_defect_Å": 2.65, "in_the_perfect_film": "Ga at 1.83 Å (4 O), Zn at 1.91 Å (4 O), Zn at 2.02 Å (4 O)", "moved_from_there_Å": 1.69, "spin_in_s,_p_and_d": {"r²SCAN": "0.001 0.078 0.000", "LAK": "0.002 0.077 0.000", "HSE06": "0.002 0.107 0.000"}, "isotropic_coupling_MHz": {"r²SCAN": -9.7, "HSE06": -6.8}, "principal_values_MHz": {"r²SCAN": [5.1, 5.1, -39.3], "LAK": [0.9, 1.1, -40.5], "HSE06": [13.6, 13.7, -47.5]}}, {"nucleus": "¹⁷O of atom 85", "neighbours_(and_how_many_O_each_metal_has)": "Ga at 1.84 Å (4 O), Zn at 1.89 Å (3 O), Zn at 2.03 Å (4 O)", "from_the_defect_Å": 3.07, "in_the_perfect_film": "Ga at 1.85 Å (4 O), Zn at 1.95 Å (4 O), Zn at 2.07 Å (4 O), In at 2.53 Å (6 O)", "moved_from_there_Å": 0.58, "spin_in_s,_p_and_d": {"r²SCAN": "0.002 0.079 0.000", "LAK": "0.002 0.082 0.000", "HSE06": "0.002 0.080 0.000"}, "isotropic_coupling_MHz": {"r²SCAN": -10.7, "HSE06": -6.4}, "principal_values_MHz": {"r²SCAN": [4.3, 4.6, -41.0], "LAK": [-0.2, -0.4, -43.6], "HSE06": [8.8, 9.5, -37.6]}}, {"nucleus": "⁶⁷Zn of atom 57", "neighbours": "O at 1.89, 1.89 and 1.98 Å; H at 1.70 Å; nearest metal Ga at 3.12 Å", "from_the_defect_Å": 1.7, "in_the_perfect_film": "O at 1.91, 1.95, 1.99 and 2.07 Å; nearest metal In at 3.00 Å", "moved_from_there_Å": 0.72, "spin_in_s,_p_and_d": {"r²SCAN": "-0.007 0.012 0.055", "LAK": "-0.008 0.011 0.057", "HSE06": "-0.011 0.017 0.061"}, "isotropic_coupling_MHz": {"r²SCAN": -34.3, "LAK": -33.4, "HSE06": -52.8}, "principal_values_MHz": {"r²SCAN": [-17.2, -39.7, -46.0], "LAK": [-16.2, -38.7, -45.4], "HSE06": [-31.4, -60.6, -66.3]}}, {"nucleus": "⁶⁷Zn of atom 58", "neighbours": "O at 1.88, 1.90 and 2.02 Å; H at 1.73 Å; nearest metal Zn at 2.71 Å", "from_the_defect_Å": 1.73, "in_the_perfect_film": "O at 1.92, 1.95, 2.02 and 2.13 Å; nearest metal Zn at 2.66 Å", "moved_from_there_Å": 0.42, "spin_in_s,_p_and_d": {"r²SCAN": "-0.007 0.011 0.056", "LAK": "-0.008 0.010 0.058", "HSE06": "-0.011 0.017 0.058"}, "isotropic_coupling_MHz": {"r²SCAN": -34.3, "LAK": -33.7, "HSE06": -51.3}, "principal_values_MHz": {"r²SCAN": [-24.1, -30.3, -48.3], "LAK": [-24.0, -29.0, -48.1], "HSE06": [-36.7, -49.7, -67.4]}}, {"nucleus": "¹¹⁵In of atom 11", "neighbours": "O at 2.02, 2.08, 2.10, 2.10 and 2.36 Å; nearest metal Ga at 3.20 Å", "from_the_defect_Å": 3.57, "in_the_perfect_film": "O at 2.02, 2.10, 2.10, 2.10 and 2.40 Å; nearest metal Ga at 3.17 Å", "moved_from_there_Å": 0.09, "spin_in_s,_p_and_d": {"r²SCAN": "-0.001 -0.001 0.001", "LAK": "-0.001 -0.001 0.001", "HSE06": "-0.001 -0.001 0.000"}, "isotropic_coupling_MHz": {"r²SCAN": -24.3, "LAK": -27.1, "HSE06": -19.7}, "principal_values_MHz": {"r²SCAN": [-23.7, -24.2, -24.9], "LAK": [-26.4, -27.0, -28.1], "HSE06": [-19.4, -19.4, -20.4]}}, {"nucleus": "¹¹⁵In of atom 15", "neighbours": "O at 2.08, 2.09, 2.17, 2.22, 2.25 and 2.29 Å; nearest metal Zn at 3.13 Å", "from_the_defect_Å": 5.13, "in_the_perfect_film": "O at 2.06, 2.07, 2.21, 2.23, 2.32 and 2.36 Å; nearest metal Zn at 3.11 Å", "moved_from_there_Å": 0.05, "spin_in_s,_p_and_d": {"r²SCAN": "-0.001 -0.001 0.001", "LAK": "-0.001 -0.001 0.001", "HSE06": "-0.001 0.000 0.001"}, "isotropic_coupling_MHz": {"r²SCAN": -27.4, "LAK": -27.6, "HSE06": -20.0}, "principal_values_MHz": {"r²SCAN": [-26.5, -27.6, -28.2], "LAK": [-26.8, -27.7, -28.2], "HSE06": [-19.4, -20.1, -20.4]}}], "ESR_pattern's_standard_deviation_mT": {"whole": {"r²SCAN": 8.5, "LAK": 8.4, "HSE06": 11.4}, "without_the_nucleus_that_adds_most": {"r²SCAN": 4.7, "LAK": 5.1, "HSE06": 4.1}}, "run_times": ["r²SCAN single point with spin, and hyperfine couplings, in VASP (169 atoms): 2,993 s on 16 vCPUs (AMD EPYC).", "LAK single point with spin, and hyperfine couplings, in VASP (169 atoms): 1,878 s on 16 vCPUs (Intel Xeon).", "HSE06 single point with spin, and hyperfine couplings, in VASP (169 atoms): 4,351 s on 32 vCPUs (AMD EPYC)."]}